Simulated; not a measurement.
{"step": "CH3OH* → CH3O* + H*", "covered_by": "CO*, 8 in the cell, or 7.1 a nm²", "face": "Mo(110)", "about": "Part of a network of reactions for the thermal atomic layer deposition of Mo on itself. The slab was cut from the crystal at rev-vdW-DF2's lattice (a = 3.149 Å), and is 6.7 Å thick, with its lowest 50% of atoms held. In rev-vdW-DF2's tests of this slab with Cl, CO and an adatom, a finer k-mesh than the energies' moved an energy of adsorption by up to 0.03 eV (1.5%), a wider cell (where the site was the same) by 0.02 eV (0.8%), and more held layers by 0.02 eV (0.9%), where the percentages are of those energies' mean size. ", "method": "Plane-wave PAW DFT in our DFT code. rev-vdW-DF2 made the structures and vibrations, from starts that learned potentials proposed, and r²SCAN+rVV10, optB88-vdW and RPBE are single points on those structures. optB88-vdW is close kin to rev-vdW-DF2, so their agreement shows little. RPBE has no dispersion, so it binds large fragments too weakly, to the slab and to each other. A star marks what is adsorbed. Energies are electronic, with no zero-point energy unless they say so. PET-MAD ran with D3 dispersion. The slab is Mo64, with its lowest 32 atoms held, in a cell of 1.12 nm² by 25 Å, with a dipole correction. Its k-mesh is 2×2 shifted for structures and 3×3 for energies, which are extrapolated from a Gaussian smearing of 0.2 eV. Each energy had a search for lower electronic states. rev-vdW-DF2's also tested for a magnet, and the other methods have spin only where it found one. In a bond or a structure the slab's atoms are marked (s) and the layer's (l), and z is from the slab's highest atom under the layer alone. Atoms count as bonded within 1.22 times the sum of their covalent radii plus 0.1 Å, and hollows of different stacking aren't told apart. Wavenumbers are with the slab held still, so by the reduced mass the stretch of a bond to one of its atoms is too low, by up to about half where that atom is much the lighter. The layer is held still too, so the stretch of a heavy atom's bond to one of its light atoms can be several times too low. The layer's copies are spectators, and whatever the equation names is added to them. Every structure has that same count, which stay whole on the slab but are arranged anew, and its energy is taken against the layer alone, as its own search arranged it, which needn't be the lowest way. What is added can squeeze the spectators into the rest of a small cell, which can cost more than on a wide face at this coverage. Only a metal atom that is added, bare or in a complex, may bond to spectators, and not if one of its ligands is their like. Any other bond to one counts as another species, and so as another step. Whether such a layer would form, or last at a process's temperature, isn't tested here. Each reactant and product is at its lowest found, in a cell of its own with the whole layer.", "the_layer_alone_in_rev-vdW-DF2": {"copies_by_their_bonds": {"C to 3 Mo": 8}}, "search": "The learned potential PET-MAD began 18 scans and 40 guesses with the bonds half made, tried tops in 64 further arrangements of the spectators, and refined the lowest. DFT tried 3 of its lowest paths, and a lower one may exist. Moves between sites, of the spectators too, are taken to be faster than the step.", "known_errors": ["Against 15 barriers of small molecules on Ru, Rh, Ir and NiAl, derived from measurements (three are those of functionals that match molecular beams, one of them RPBE), the mean absolute error was 0.41 eV (46% of the mean size) in rev-vdW-DF2, 0.50 (55%) in r²SCAN+rVV10, 0.35 (39%) in optB88-vdW and 0.16 (18%) in RPBE. On average rev-vdW-DF2 put the 7 from the gas 0.56 eV (77%) too low, the 5 splittings on the surface 0.29 eV (31%) too low and the 3 recombinations 0.28 eV (22%) too high. In rev-vdW-DF2, 29 differences between them of over 0.2 eV (0.87 on average) were 58% off, and 86% had the right sign. So rev-vdW-DF2 missed our pass mark (0.2 eV and 25%, with differences under 50% off and 85% right in sign). RPBE met it. Trends between faces are barely tested. No measured case had a halogen, a precursor or a large ligand, or was on Mo or a silicide.", "That check is of clean faces. Among spectators only two values were checked, water's binding among O on Ru and CO's barrier to burning among O on Rh (with 0.44 of a layer, against the measured 0.5), and the mean absolute error was 0.18 eV (20% of the mean size) in rev-vdW-DF2, 0.33 (37%) in r²SCAN+rVV10, 0.18 (21%) in optB88-vdW and 0.27 (30%) in RPBE. These are too few for a pass.", "A lower arrangement may exist. A fragment that is no step's reactant has seldom had such a start.", "Of 161 random states and tops on covered faces, a search twice as long from another seed found one lower by over 0.1 eV for 29 (18%), by 1.12 eV at most, and only a higher one for 25. It found one for 1 of the 2 that had none.", "In 14 random cases with no spin in the narrower cells, VASP's r²SCAN+rVV10 gave the saddles' heights over their two ends within 0.008 eV of this program's on average (1.0% of their mean size), and 0.04 eV at worst."], "outcome": "The top is a saddle that was converged on DFT's forces, with a negative curvature along its mode. DFT relaxations from its two sides gave the structures before and after it. Those could stop at 0.05 eV/Å, so either may be a shelf and no true minimum.", "top_above_the_reactants_eV": {"covered": {"rev-vdW-DF2": 0.56, "r²SCAN+rVV10": 0.56, "optB88-vdW": 0.56, "RPBE": 0.52, "range": "0.04 eV, 7% of their mean size (0.00 eV without RPBE)"}, "clean": {"rev-vdW-DF2": 0.25, "r²SCAN+rVV10": 0.25, "optB88-vdW": 0.28, "RPBE": 0.41}}, "top_above_the_free_molecule_eV": {"covered": {"rev-vdW-DF2": -0.61, "r²SCAN+rVV10": -0.72, "optB88-vdW": -0.74, "RPBE": 0.17, "range": "0.91 eV, 162% of their mean size (0.13 eV without RPBE)", "signs": "differ, but only by RPBE's"}, "clean": {"rev-vdW-DF2": -0.6, "r²SCAN+rVV10": -0.72, "optB88-vdW": -0.59, "RPBE": 0.13}}, "top_above_the_products_eV": {"covered": {"rev-vdW-DF2": 1.62, "r²SCAN+rVV10": 1.78, "optB88-vdW": 1.64, "RPBE": 1.35, "range": "0.43 eV, 27% of their mean size (0.16 eV without RPBE)"}, "clean": {"rev-vdW-DF2": 1.82, "r²SCAN+rVV10": 1.94, "optB88-vdW": 1.86, "RPBE": 1.7}}, "reaction_energy_eV": {"covered": {"rev-vdW-DF2": -1.07, "r²SCAN+rVV10": -1.22, "optB88-vdW": -1.09, "RPBE": -0.84, "range": "0.38 eV, 36% of their mean size (0.15 eV without RPBE)", "signs": "agree"}, "clean": {"rev-vdW-DF2": -1.57, "r²SCAN+rVV10": -1.69, "optB88-vdW": -1.58, "RPBE": -1.29}}, "rise_of_the_top_from_the_clean_face_eV": {"rev-vdW-DF2": -0.02, "r²SCAN+rVV10": 0.0, "optB88-vdW": -0.15, "RPBE": 0.04, "range": "0.19 eV, of values near zero (0.15 eV without RPBE)", "signs": "differ, but only by RPBE's"}, "rates": {"about": "By transition-state theory, at kT/h over the highest in free energy of the top and the two sides, with no tunnelling, diffusion or count of equivalent paths. Where two fragments meet, a constant is per site, and is to be multiplied by both coverages. The adsorbate's atoms vibrate harmonically on a rigid slab, with imaginary modes and those under 50 cm⁻¹ raised to that, which understates the entropy of what is loosely bound. They leave out the layer's own vibrations and the entropy of its arrangements.", "°C": [200, 300, 400], "forward": {"rev-vdW-DF2_zero_point_change_to_the_top_eV": -0.19, "rev-vdW-DF2_prefactor_over_the_top_at_300_°C_per_s": "1.2e+13", "log10_rate_constant_per_s": {"rev-vdW-DF2": [9.1, 9.8, 10.4], "r²SCAN+rVV10": [9.1, 9.8, 10.4], "optB88-vdW": [9.1, 9.9, 10.4], "RPBE": [9.5, 10.2, 10.7], "range": [0.4, 0.4, 0.3], "range_without_RPBE": [0.0, 0.1, 0.0]}}, "backward": {"rev-vdW-DF2_zero_point_change_to_the_top_eV": -0.08, "rev-vdW-DF2_prefactor_over_the_top_at_300_°C_per_s": "5.8e+13", "log10_rate_constant_per_s": {"rev-vdW-DF2": [-2.8, 0.2, 2.3], "r²SCAN+rVV10": [-4.5, -1.2, 1.1], "optB88-vdW": [-3.0, 0.0, 2.1], "RPBE": [0.1, 2.5, 4.3], "range": [4.6, 3.7, 3.2], "range_without_RPBE": [1.7, 1.4, 1.2]}}, "from_the_gas": {"about": "Of an ideal gas that is trapped at every collision, and then either leaves or takes this step, on 15 sites a nm². It assumes a free way to where the path begins, which may be a ready hole in the layer, so the real chance may be orders of magnitude lower.", "collisions_per_site_and_s_at_10_Pa": [14000.0, 13000.0, 12000.0], "log10_chance_per_collision_if_the_way_in_is_free": {"rev-vdW-DF2": [0.0, 0.0, 0.0], "r²SCAN+rVV10": [0.0, 0.0, 0.0], "optB88-vdW": [0.0, 0.0, 0.0], "RPBE": [-4.5, -4.3, -4.1], "range": [4.5, 4.3, 4.1], "range_without_RPBE": [0.0, 0.0, 0.0]}}}, "in_rev-vdW-DF2": {"apart": {"CH3OH*": "O to 1 Mo", "CH3O*": "O to 3 Mo", "H*": "H to 3 Mo"}, "along_the_path": {"before": {"eV_against_the_top_on_the_structures_mesh": -0.33, "parting_O5–H6_Å": 0.99, "bonded": "O to 2 Mo"}, "top": {"eV_against_the_top_on_the_structures_mesh": 0.0, "parting_O5–H6_Å": 1.2, "bonded": "O to 2 Mo; H to 1 Mo"}, "after": {"eV_against_the_top_on_the_structures_mesh": -1.64, "parting_O5–H6_Å": 2.69, "bonded": "O to 3 Mo; H to 3 Mo"}}, "at_the_top": {"bonds_to_the_slab_Å": {"O5–Mo(s)": [2.24, 2.31], "H6–Mo(s)": [2.17]}, "own_bonds_Å": {"C1–H2": 1.1, "C1–H3": 1.1, "C1–H4": 1.1, "C1–O5": 1.47, "O5–H6": 1.2}, "bader_charge_e": -0.27, "bader_charges_e": {"C1": 0.39, "H2": 0.06, "H3": 0.07, "H4": 0.07, "O5": -1.08, "H6": 0.22}, "work_function_eV": {"the_layer_alone": 6.35, "with_it": 5.76}, "wavenumbers_cm-1": "1162i 80 97 140 203 271 328 818 887 1107 1123 1285 1410 1423 1433 2968 3063 3067", "to_the_nearest_spectators_Å": ["H3–O(l) 2.67", "H2–O(l) 2.73", "H6–C(l) 2.75"], "structure_Å": "C1 0.00 0.00 3.04; H2 0.70 -0.68 3.54; H3 -1.02 -0.40 3.09; H4 0.06 1.01 3.47; O5 0.39 0.09 1.63; H6 1.50 -0.26 1.33; Mo(s) -0.55 1.19 -0.09; Mo(s) 0.39 -1.39 -0.14; O(l) -2.60 -2.43 2.38; O(l) 0.53 -3.34 2.93; C(l) 3.65 -1.90 1.80"}}, "doubts": ["The barrier to getting through the layer from the gas has no estimate here, and may be what limits this step."], "run_times": ["a search for a fragment's layers with the learned potential PET-MAD (104 atoms): 2,762 s on 16 vCPUs (AMD EPYC).", "anneals by molecular dynamics, and relaxations with a learned potential, and not DFT (80 atoms): 121 s on one shared H100.", "relaxations with a learned potential, and not DFT (80 atoms): 1 s on one shared H100.", "rev-vdW-DF2 relaxation of a slab in our DFT code, 4 runs (80 atoms): 62 to 118 s each on 16 vCPUs (AMD EPYC).", "rev-vdW-DF2 single point on a slab in our DFT code, with a search for lower electronic states, 4 runs (80 to 86 atoms): 94 to 1,088 s each on 16 vCPUs (AMD EPYC, Intel Xeon).", "a search for a fragment's poses with the learned potential PET-MAD (70 atoms): 112 s on 16 vCPUs (AMD EPYC).", "a search for a step's saddles with the learned potential PET-MAD, 2 runs (70 to 86 atoms): 804 to 1,160 s each on 16 vCPUs (AMD EPYC, Intel Xeon).", "a search for a fragment's poses among spectators with the learned potential PET-MAD (86 atoms): 333 s on 16 vCPUs (AMD EPYC).", "rev-vdW-DF2 search for a saddle and its ends in our DFT code, with the learned potential PET-MAD choosing the steps (86 atoms): 1,462 s on 16 vCPUs (Intel Xeon).", "r²SCAN+rVV10 single point on a slab in our DFT code, with a search for lower electronic states, 2 runs (80 to 86 atoms): 185 to 463 s each on 16 vCPUs (AMD EPYC, Intel Xeon).", "optB88-vdW single point on a slab in our DFT code, with a search for lower electronic states, 2 runs (80 to 86 atoms): 75 to 283 s each on 16 vCPUs (AMD EPYC, Intel Xeon).", "RPBE single point on a slab in our DFT code, with a search for lower electronic states, 2 runs (80 to 86 atoms): 47 to 57 s each on 16 vCPUs (AMD EPYC).", "rev-vdW-DF2 force constants of an adsorbate by finite differences in our DFT code (86 atoms): 1,149 s on 16 vCPUs (Intel Xeon)."]}